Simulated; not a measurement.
{"property": "core-level binding energies and their shifts (XPS)", "surface": "Ru(0001), with a full layer of H in fcc hollows", "species": "APTES ((3-aminopropyl)triethoxysilane), adsorbed whole. Its N is bonded to 1 Ru of the surface.", "structure_from": "r²SCAN+rVV10 in our DFT code relaxed it, after a search with a learned potential. It's the lowest structure found in which the adsorbate stays whole, but the search also met a lower product of a reaction. In that functional it lies at -1.32 eV from the clean slab and the free adsorbate.", "series": ["Core levels after adsorption of APTES on Ru(0001), changing how the surface is ended"], "slab": "The slab was cut from the bulk crystal, with 4 atomic layers. The lowest 2 are held at the bulk's places. Its pattern was then repeated in a wider cell. Here its cell has 100 Ru, 48 H, N, 9 C, Si and 3 O in all, on 1.57 nm², which makes 0.63 of the added species per nm².", "definition": "A binding energy is the energy that takes one electron out of that atom's core shell, with the other electrons relaxed and the nuclei held, as in the main line of an X-ray photoelectron spectrum (XPS). It counts from the Fermi level. For a shift from a gas, the clean face's work function is added. A shift is this line less the other, so that a positive one is a higher binding energy. Its initial-state part is the change in the depth of the shell's Kohn–Sham level without a hole, and its final-state part is the rest, which is negative where the hole is better screened. Satellites, multiplets and vibrations are left out.", "method": "Plane-wave PAW DFT in VASP 6.6.1, in r²SCAN, RPBE and PBEsol, all on that one structure, with a cutoff of 450 eV, real-space projectors, Gaussian smearing of 0.15 eV, a shifted 3×3 mesh, and the Coulomb kernel cut off across the vacuum. The PAW files are Ru, H, N_GW, C, Si_GW and O. Each energy is the difference of two self-consistent total energies, with and without the hole (ΔSCF). The hole is spherical and has no spin, and the rest of the core is frozen. The runs have no spin. The electron goes to the Fermi level. Our own classical correction, for a charge and its mirror image with the calculated dipole, takes out the repulsion of the hole's periodic images. Charges are Bader's, from critic2, and count the hole's own. They're only a rough guide to a shift, since a hole makes its atom's basin swell, and the border between two atoms of one element moves easily. So a species' gain of Bader electrons overstates what the hole draws from the slab, most of all where its atom is bonded to the surface. A bond here is a distance within about 0.4 Å of the sum of two covalent radii.", "scale": "The calculation gives only differences, so each functional is made to match one measured line of each element, which no shift depends on: Si 2p3/2 at 107.1 eV in SiH4 gas (our estimate from the 107.3 eV that Ozaki et al., 2016 give for Si 2p, which we take for the doublet's centre); N 1s at 405.52 eV in NH3 gas (as given by Jana and Herbert, 2023); O 1s at 539.9 eV in H2O gas (as given by Ozaki et al., 2016); C 1s at 290.84 eV in CH4 gas (as given by Wang and Chong, 2025); Ru 3d5/2 at 280 eV from the Fermi level in ruthenium (as given by the X-Ray Data Booklet).", "known_errors": "Our lab check was on faces of metals, clean and with atoms or small molecules. r²SCAN missed 19 measured shifts of the substrate's own top atoms by 0.07 eV on average, or 20% of their mean size (RPBE by 0.06 eV and PBEsol by 0.06 eV), and by 0.1 at most, and had the right sign in 15 of the 15 of 0.2 eV or more. It missed 34 binding energies by 0.20 eV on average, or 0.05% (RPBE by 0.26 eV and PBEsol by 0.27 eV), and by 0.7 at most. In a change of those from one species or surface to another it missed by 0.29 eV, or 23% of the changes' mean size. That met our own marks. It had no case like this one, with such a species on this sort of substrate, so these values' errors may be larger. On the molecules by which we chose the PAW files, r²SCAN's shifts differed on average from those of all-electron PySCF, whose whole core relaxes, by 0.18 eV for Si (7%; 6 molecules; 0.11 eV in the final-state part alone), 0.04 eV for N (1%; 8 molecules; 0.02 eV in the final-state part alone), 0.03 eV for O (2%; 8 molecules; 0.05 eV in the final-state part alone), 0.05 eV for C (1%; 10 molecules; 0.03 eV in the final-state part alone) and 0.34 eV for Ru (5%; 3 molecules; 0.07 eV in the final-state part alone). In tests on Al, Cu or Ru, a line moved by 0.02 eV on average and 0.07 at most with the holes twice as far apart, at the same coverage (6 holes, in PBEsol); by 0.01 eV on average and 0.02 at most with a finer k-mesh (6 holes, in PBEsol); by 0.04 eV on average and 0.14 at most with a cutoff of 600 eV and exact projectors (6 holes, in r²SCAN). At the top of a tall species the holes' distance moved one by 0.11 eV. No thicker slab of a metal was tested. No shift of a surface species from a free molecule was checked against measurements, and such a one also has the error of the face's vacuum level. The lines are for this coverage, and include the field of the species in the other cells. In three PBEsol tests outside metals, a quarter of the coverage moved a line by 0.14 to 0.37 eV, or 14 to 27% of the species' change to the vacuum level. A line also depends on its structure: bonds 0.02 Å shorter moved one molecule's Hf 4f by 0.22 eV.", "substrate": {"about": "Its own lines are of a hole in a supercell of 96 atoms of the bulk crystal, at the slab's calculated lattice. The scales' crystals have lattices of their own, so even a pure metal's line can differ a little from the one that sets its scale.", "binding_energy_eV": {"Ru 3d5/2": {"r²SCAN": 279.99, "RPBE": 280.0, "PBEsol": 279.99}}, "clean_face's_work_function_eV": {"r²SCAN": 5.0, "RPBE": 4.84, "PBEsol": 5.03}, "work_function_with_the_species_in_r²SCAN_eV": 4.14}, "lines": [{"line": "Si 2p3/2", "atom": "Si1", "which_is": "Si in APTES, bonded to 3 O and C", "atoms_like_it_with_itself": 1, "bond_lengths_ang": {"O": [1.63, 1.63, 1.64], "C": [1.86]}, "height_over_the_clean_face's_outermost_heavy_atom_ang": 5.0, "doubt": "With a hole in every cell the work function is under 2 eV, so the species probably draws too many electrons. In one such test, putting the holes twice as far apart cut those by 30%, and the line by 0.11 eV.", "binding_energy_eV": {"r²SCAN": 101.91, "RPBE": 101.88, "PBEsol": 101.78}, "shifts": [{"from": "free APTES's Si bonded to 3 O and C", "eV": {"r²SCAN": 0.08, "RPBE": 0.03, "PBEsol": 0.07}, "initial-state_part_in_r²SCAN_eV": 1.15, "final-state_part_in_r²SCAN_eV": -1.07}], "in_r²SCAN": {"bader_charge_without_and_with_the_hole_e": [3.09, 2.94], "species'_gain_of_bader_electrons_with_the_hole": 0.21, "correction_for_the_hole's_images_already_included_eV": -0.33}}, {"line": "N 1s", "atom": "N2", "which_is": "N in APTES, bonded to 2 H and C, and to Ru of the surface", "atoms_like_it_with_itself": 1, "bond_lengths_ang": {"H": [1.02, 1.02], "C": [1.48], "surface Ru": [2.33]}, "hydrogen_bonds": ["donated to O, 2.03 Å from the H"], "height_over_the_clean_face's_outermost_heavy_atom_ang": 2.5, "binding_energy_eV": {"r²SCAN": 399.1, "RPBE": 399.15, "PBEsol": 399.17}, "shifts": [{"from": "free APTES's N bonded to 2 H and C", "eV": {"r²SCAN": -0.46, "RPBE": -0.52, "PBEsol": -0.41}, "initial-state_part_in_r²SCAN_eV": 2.47, "final-state_part_in_r²SCAN_eV": -2.93}], "in_r²SCAN": {"bader_charge_without_and_with_the_hole_e": [-1.18, -1.25], "species'_gain_of_bader_electrons_with_the_hole": 0.37, "correction_for_the_hole's_images_already_included_eV": -0.04}}, {"line": "O 1s", "atom": "O3", "which_is": "O in APTES, bonded to C and Si", "atoms_like_it_with_itself": 3, "bond_lengths_ang": {"C": [1.43], "Si": [1.63]}, "height_over_the_clean_face's_outermost_heavy_atom_ang": 6.4, "doubt": "With a hole in every cell the work function is under 2 eV, so the species probably draws too many electrons. In one such test, putting the holes twice as far apart cut those by 30%, and the line by 0.11 eV.", "binding_energy_eV": {"r²SCAN": 532.65, "RPBE": 532.74, "PBEsol": 532.74}, "shifts": [{"from": "free APTES's O bonded to C and Si", "eV": {"r²SCAN": 0.34, "RPBE": 0.39, "PBEsol": 0.36}, "initial-state_part_in_r²SCAN_eV": 1.08, "final-state_part_in_r²SCAN_eV": -0.74}], "in_r²SCAN": {"bader_charge_without_and_with_the_hole_e": [-1.4, -0.79], "species'_gain_of_bader_electrons_with_the_hole": 0.29, "range_of_the_like_atoms'_initial-state_shifts_from_this_one_eV": [-0.02, 0.17], "correction_for_the_hole's_images_already_included_eV": -0.51}}, {"line": "C 1s", "atom": "C4", "which_is": "C in APTES, bonded to 2 H, N and C", "atoms_like_it_with_itself": 1, "bond_lengths_ang": {"H": [1.09, 1.09], "N": [1.48], "C": [1.52]}, "height_over_the_clean_face's_outermost_heavy_atom_ang": 3.3, "binding_energy_eV": {"r²SCAN": 285.54, "RPBE": 285.57, "PBEsol": 285.54}, "shifts": [{"from": "free APTES's C bonded to 2 H, N and C", "eV": {"r²SCAN": -0.4, "RPBE": -0.46, "PBEsol": -0.4}, "initial-state_part_in_r²SCAN_eV": 1.5, "final-state_part_in_r²SCAN_eV": -1.9}], "in_r²SCAN": {"bader_charge_without_and_with_the_hole_e": [0.34, -0.76], "species'_gain_of_bader_electrons_with_the_hole": 0.32, "correction_for_the_hole's_images_already_included_eV": -0.08}}, {"line": "C 1s", "atom": "C5", "which_is": "C in APTES, bonded to 2 H, O and C", "atoms_like_it_with_itself": 3, "bond_lengths_ang": {"H": [1.09, 1.09], "O": [1.44], "C": [1.51]}, "height_over_the_clean_face's_outermost_heavy_atom_ang": 4.0, "binding_energy_eV": {"r²SCAN": 286.35, "RPBE": 286.35, "PBEsol": 286.29}, "shifts": [{"from": "free APTES's C bonded to 2 H, O and C", "eV": {"r²SCAN": -0.53, "RPBE": -0.57, "PBEsol": -0.55}, "initial-state_part_in_r²SCAN_eV": 0.9, "final-state_part_in_r²SCAN_eV": -1.43}], "in_r²SCAN": {"bader_charge_without_and_with_the_hole_e": [0.52, -0.57], "species'_gain_of_bader_electrons_with_the_hole": 0.21, "range_of_the_like_atoms'_initial-state_shifts_from_this_one_eV": [-0.05, 0.09], "correction_for_the_hole's_images_already_included_eV": -0.18}}, {"line": "C 1s", "atom": "C6", "which_is": "C in APTES, bonded to 2 H, C and Si", "atoms_like_it_with_itself": 1, "bond_lengths_ang": {"H": [1.09, 1.1], "C": [1.55], "Si": [1.86]}, "height_over_the_clean_face's_outermost_heavy_atom_ang": 4.6, "doubt": "With a hole in every cell the work function is under 2 eV, so the species probably draws too many electrons. In one such test, putting the holes twice as far apart cut those by 30%, and the line by 0.11 eV.", "binding_energy_eV": {"r²SCAN": 284.55, "RPBE": 284.65, "PBEsol": 284.63}, "shifts": [{"from": "free APTES's C bonded to 2 H, C and Si", "eV": {"r²SCAN": 0.1, "RPBE": 0.06, "PBEsol": 0.09}, "initial-state_part_in_r²SCAN_eV": 1.29, "final-state_part_in_r²SCAN_eV": -1.19}], "in_r²SCAN": {"bader_charge_without_and_with_the_hole_e": [-0.66, -1.36], "species'_gain_of_bader_electrons_with_the_hole": 0.24, "correction_for_the_hole's_images_already_included_eV": -0.25}}, {"line": "C 1s", "atom": "C7", "which_is": "C in APTES, bonded to 3 H and C", "atoms_like_it_with_itself": 3, "bond_lengths_ang": {"H": [1.09, 1.09, 1.09], "C": [1.51]}, "height_over_the_clean_face's_outermost_heavy_atom_ang": 4.1, "binding_energy_eV": {"r²SCAN": 284.84, "RPBE": 284.92, "PBEsol": 284.81}, "shifts": [{"from": "free APTES's C bonded to 3 H and C", "eV": {"r²SCAN": -0.48, "RPBE": -0.53, "PBEsol": -0.51}, "initial-state_part_in_r²SCAN_eV": 0.91, "final-state_part_in_r²SCAN_eV": -1.39}], "in_r²SCAN": {"bader_charge_without_and_with_the_hole_e": [0.0, -1.12], "species'_gain_of_bader_electrons_with_the_hole": 0.21, "range_of_the_like_atoms'_initial-state_shifts_from_this_one_eV": [-0.08, 0.18], "correction_for_the_hole's_images_already_included_eV": -0.18}}, {"line": "C 1s", "atom": "C8", "which_is": "C in APTES, bonded to 2 H and 2 C", "atoms_like_it_with_itself": 1, "bond_lengths_ang": {"H": [1.09, 1.1], "C": [1.52, 1.55]}, "height_over_the_clean_face's_outermost_heavy_atom_ang": 4.7, "doubt": "With a hole in every cell the work function is under 2 eV, so the species probably draws too many electrons. In one such test, putting the holes twice as far apart cut those by 30%, and the line by 0.11 eV.", "binding_energy_eV": {"r²SCAN": 285.25, "RPBE": 285.34, "PBEsol": 285.29}, "shifts": [{"from": "free APTES's C bonded to 2 H and 2 C", "eV": {"r²SCAN": 0.07, "RPBE": 0.04, "PBEsol": 0.07}, "initial-state_part_in_r²SCAN_eV": 1.41, "final-state_part_in_r²SCAN_eV": -1.34}], "in_r²SCAN": {"bader_charge_without_and_with_the_hole_e": [-0.02, -1.03], "species'_gain_of_bader_electrons_with_the_hole": 0.26, "correction_for_the_hole's_images_already_included_eV": -0.23}}, {"line": "Ru 3d5/2", "atom": "Ru9", "which_is": "surface Ru bonded to 3 H and 9 Ru, and to N of the species", "atoms_like_it_with_itself": 1, "bond_lengths_ang": {"H": [1.89, 1.94, 1.96], "Ru": "2.71 to 2.73", "species N": [2.33]}, "height_over_the_clean_face's_outermost_heavy_atom_ang": 0.2, "binding_energy_eV": {"r²SCAN": 279.99, "RPBE": 279.99, "PBEsol": 279.99}, "shifts": [{"from": "the substrate's own line", "eV": {"r²SCAN": 0.0, "RPBE": -0.01, "PBEsol": -0.01}, "initial-state_part_in_r²SCAN_eV": 0.06, "final-state_part_in_r²SCAN_eV": -0.06}], "in_r²SCAN": {"bader_charge_without_and_with_the_hole_e": [0.31, -0.01], "correction_for_the_hole's_images_already_included_eV": 0.0}}], "agreement_of_the_functionals": {"shifts_whose_sign_they_agree_on": 5, "shifts_whose_sign_they_disagree_on": 0, "other_shifts_within_0.1_eV_of_zero_in_one_or_more": 4, "their_mean_span": "0.05 eV, or 17% of the shifts' mean size"}, "clean_face's_top_atoms'_binding_energies_in_r²SCAN_eV": ["Ru bonded to 3 H and 9 Ru, 0.0 Å deep: 279.77", "Ru bonded to 12 Ru, 2.1 Å deep: 280.10"], "structure": {"about": "In Å, with z along the outward normal. The atoms with lines are numbered, and the rest of the species and the slab's nearest atoms follow.", "cell_ang": [[13.485, 0.0, 0.0], [-6.743, 11.678, 0.0], [0.0, 0.0, 26.0]], "atoms": ["Si1 0.00 0.00 0.00", "N2 2.11 -1.72 -2.52", "O3 0.69 0.31 1.44", "C4 1.83 -2.91 -1.69", "C5 1.60 1.92 -1.04", "C6 -0.06 -1.82 -0.36", "C7 3.09 1.74 -0.85", "C8 1.30 -2.55 -0.30", "Ru9 2.11 -1.80 -4.85", "C 0.01 0.60 2.66", "C -0.72 -0.61 3.20", "O 0.97 0.63 -1.16", "O -1.47 0.69 0.05", "C -2.37 0.75 -1.06", "C -3.53 -0.20 -0.86", "H 1.45 -0.98 -2.29", "H 3.02 -1.33 -2.27", "H 1.09 -3.52 -2.20", "H 2.75 -3.50 -1.63", "H 1.19 -3.49 0.25", "H 2.04 -1.97 0.24", "H -0.74 -2.25 0.38", "H -0.55 -2.00 -1.33", "H 0.77 0.94 3.36", "H -0.69 1.43 2.49", "H -0.04 -1.44 3.33", "H -1.52 -0.91 2.52", "H -1.17 -0.38 4.17", "H 1.17 2.47 -0.21", "H 1.39 2.47 -1.96", "H 3.52 1.18 -1.69", "H 3.30 1.20 0.08", "H 3.59 2.71 -0.81", "H -2.72 1.78 -1.15", "H -1.84 0.52 -1.99", "H -3.19 -1.24 -0.85", "H -4.25 -0.09 -1.68", "H -4.04 0.01 0.08", "H 0.62 -2.64 -4.03", "H 3.62 -2.68 -3.99", "H 2.11 -0.03 -4.01", "H 0.74 2.10 -3.98", "H 3.47 2.11 -3.97", "H 2.12 -4.90 -3.97", "H -0.56 -0.27 -3.95", "H -3.29 -0.24 -3.98", "H -1.94 2.10 -3.97", "H 4.78 -0.26 -3.95", "Ru 4.82 -1.80 -5.00", "Ru 2.11 -3.35 -7.09", "Ru 3.47 0.55 -5.00", "Ru 3.47 -4.15 -5.00", "Ru 0.75 -4.15 -5.01", "Ru 0.77 -1.03 -7.09", "Ru 3.45 -1.02 -7.09", "Ru -0.61 -1.79 -5.00", "Ru 0.75 0.55 -5.00", "H -0.60 -4.93 -3.96", "H 7.50 -0.24 -3.97", "H 2.11 4.43 -3.96", "Ru -1.94 0.54 -5.01", "H -1.95 -2.57 -3.96"]}, "run_times": ["the ground state of a slab in VASP, in PBEsol and then RPBE and then r²SCAN (162 atoms): 4,652 s on 16 vCPUs (Intel Xeon).", "a core hole of a slab in VASP, in PBEsol and then RPBE and then r²SCAN, 9 runs (162 atoms): 4,891 to 9,482 s each on 16 vCPUs (AMD EPYC, Intel Xeon)."]}